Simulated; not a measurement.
{"formula": "C21H15F2NO", "space_group": "P2_1", "property": "relaxed structure and formation energy", "method": {"name": "r²SCAN+rVV10", "program": "dft", "known_error": "On molecular and organic crystals with hydrogen in our tests, none with a Hubbard U, it put 14 formation energies 0.1 eV per atom below their measured enthalpies, and made volumes 5% too small, on average. Its competing phases and elements may have used any of our builds. Put on one zero, their energies agreed within 0.13 meV per atom in nine of ten, but about one magnetic run in fifty ended in another state."}, "notes": ["The hull is built from a list of measured and predicted phases of these elements, in the same method. Most of those were relaxed by a learned potential and then loosely by DFT, which in a few left the potential's cell as it was.", "The formation energy leaves out zero-point energy, which matters with so much hydrogen.", "The cohesive energy is relative to free atoms, and not to free molecules.", "An organic compound can lie far above the hull and still keep, since its bonds change only over high barriers.", "The groups are judged by their atoms' distances, and leave out bonds to metals.", "A label such as C1 counts that element's sites, in the structure's order.", "The formation energy is relative to graphite, H₂ molecules, O₂ molecules, N₂ molecules and F₂ molecules.", "Our list of phases has no other structure of this formula, so none was compared.", "In a crystal of molecules, the gap in r²SCAN+rVV10 was typically 35 to 45% narrower than by G₀W₀ in our tests."], "caution": "Some of these results are doubtful; see the notes after them.", "structure": {"cell": {"a": 5.387, "b": 8.939, "c": 15.803, "beta": 94.17}, "sites": [["C", "2a", 0.0028, 0, 0.0049], ["C", "2a", 0.0155, 0.8391, 0.6297], ["C", "2a", 0.039, 0.9411, 0.5631], ["C", "2a", 0.0322, 0.1763, 0.8589], ["C", "2a", 0.0513, 0.2718, 0.7902], ["C", "2a", 0.1558, 0.2553, 0.2391], ["C", "2a", 0.1581, 0.3604, 0.3063], ["C", "2a", 0.1419, 0.6084, 0.7043], ["C", "2a", 0.1666, 0.7088, 0.6338], ["C", "2a", 0.2044, 0.9155, 0.5023], ["C", "2a", 0.2194, 0.1768, 0.9247], ["C", "2a", 0.2563, 0.3652, 0.7859], ["C", "2a", 0.3226, 0.2716, 0.1752], ["C", "2a", 0.2833, 0.4604, 0.7092], ["C", "2a", 0.3339, 0.4768, 0.3083], ["C", "2a", 0.3334, 0.685, 0.5705], ["C", "2a", 0.3538, 0.7871, 0.506], ["C", "2a", 0.4226, 0.2732, 0.9216], ["C", "2a", 0.4411, 0.3661, 0.8523], ["C", "2a", 0.4931, 0.3865, 0.1789], ["C", "2a", 0.4998, 0.489, 0.2462], ["H", "2a", 0.0169, 0.4104, 0.0423], ["H", "2a", 0.0276, 0.9535, 0.0685], ["H", "2a", 0.0942, 0.7711, 0.2609], ["H", "2a", 0.0738, 0.5413, 0.441], ["H", "2a", 0.1267, 0.6024, 0.1401], ["H", "2a", 0.1654, 0.5688, 0.9999], ["H", "2a", 0.2144, 0.9943, 0.4506], ["H", "2a", 0.315, 0.1905, 0.1241], ["H", "2a", 0.3443, 0.5565, 0.3601], ["H", "2a", 0.3633, 0.0778, 0.7502], ["H", "2a", 0.3988, 0.9386, 0.1509], ["H", "2a", 0.3757, 0.8972, 0.8696], ["H", "2a", 0.4461, 0.5852, 0.5723], ["H", "2a", 0.4858, 0.7683, 0.4584], ["H", "2a", 0.4355, 0.7737, 0.0261], ["O", "2a", 0.2195, 0.0878, 0.9942], ["N", "2a", -0.0036, 0.6319, 0.7649], ["F", "2a", 0.2041, 0.3788, 0.6374], ["F", "2a", 0.4672, 0.9862, 0.299]], "relaxed_in": "r²SCAN+rVV10", "before_relaxation": {"source": "a measured one from the Crystallography Open Database", "space_group": "P2_1", "cell": {"a": 5.498, "b": 9.083, "c": 16.538, "beta": 92.52}, "sites": [["C", "2a", 0.0031, 0, 0.0041], ["C", "2a", 0.0248, 0.802, 0.628], ["C", "2a", 0.0401, 0.8944, 0.5595], ["C", "2a", 0.0451, 0.1647, 0.8588], ["C", "2a", 0.0708, 0.2533, 0.7918], ["C", "2a", 0.1366, 0.2323, 0.242], ["C", "2a", 0.1431, 0.3282, 0.3086], ["C", "2a", 0.1568, 0.5833, 0.7039], ["C", "2a", 0.1773, 0.6776, 0.6334], ["C", "2a", 0.2006, 0.8655, 0.501], ["C", "2a", 0.2193, 0.1704, 0.922], ["C", "2a", 0.2673, 0.3473, 0.7857], ["C", "2a", 0.2939, 0.2546, 0.1784], ["C", "2a", 0.2974, 0.4382, 0.7114], ["C", "2a", 0.3153, 0.4447, 0.3095], ["C", "2a", 0.3433, 0.6522, 0.5717], ["C", "2a", 0.3549, 0.7441, 0.5069], ["C", "2a", 0.4162, 0.2654, 0.9175], ["C", "2a", 0.4395, 0.3526, 0.8496], ["C", "2a", 0.4599, 0.3677, 0.1816], ["C", "2a", 0.4694, 0.4616, 0.2476], ["H", "2a", 0.0123, 0.4255, 0.037], ["H", "2a", 0.0178, 0.9542, 0.0564], ["H", "2a", 0.0469, 0.7497, 0.2503], ["H", "2a", 0.0611, 0.4762, 0.4457], ["H", "2a", 0.0878, 0.6018, 0.1384], ["H", "2a", 0.1386, 0.5619, 0.9987], ["H", "2a", 0.2073, 0.9278, 0.4566], ["H", "2a", 0.2856, 0.1922, 0.1337], ["H", "2a", 0.3234, 0.5102, 0.3528], ["H", "2a", 0.4173, 0.0377, 0.7501], ["H", "2a", 0.4277, 0.9155, 0.1532], ["H", "2a", 0.4348, 0.8811, 0.8602], ["H", "2a", 0.4464, 0.5711, 0.5756], ["H", "2a", 0.4648, 0.7259, 0.4669], ["H", "2a", 0.4679, 0.7705, 0.0399], ["O", "2a", 0.2154, 0.0873, 0.9915], ["N", "2a", 0.0154, 0.6093, 0.7632], ["F", "2a", 0.2285, 0.3549, 0.6437], ["F", "2a", 0.4581, 0.965, 0.2977]]}}, "values": {"formation_energy_eV_per_atom": -0.146, "energy_above_hull_meV_per_atom": 235, "cohesive_energy_eV_per_atom": 5.31, "band_gap_eV": 3.12, "gap_is_direct": true, "least_direct_gap_eV": 3.12, "density_g_per_cm3": 1.47, "volume_Å3_per_atom": 9.49, "magnetic_order": "none", "covalent_groups_of_non_metals_per_formula_unit": {"C21H15F2NO": 1}, "dimensions_of_bonding": 0, "is_polar": true, "nearest_neighbours_Å": {"C–H": 1.08, "C–N": 1.3, "C–O": 1.36, "C–C": 1.38, "C–F": 1.38}, "neighbours": {"C1": "3 H at 1.09 Å and 1 O at 1.43 Å", "C2, C7, C9 and C12": "3 C at 1.39 to 1.50 Å", "C3, C4, C5, C10, C13, C15, C16, C17, C18, C19, C20 and C21": "1 H at 1.08 Å and 2 C at 1.38 to 1.41 Å (C–C–C 119 to 121°)", "C6 and C8": "1 N at 1.30 to 1.37 Å and 2 C at 1.41 to 1.53 Å", "C11": "1 O at 1.36 Å and 2 C at 1.40 Å", "C14": "2 F at 1.38 and 1.39 Å and 2 C at 1.50 and 1.53 Å", "H1, H2, H3, H4, H5, H6, H7, H8, H9, H10, H11, H12, H13, H14 and H15": "1 C at 1.08 to 1.09 Å", "O": "2 C at 1.36 and 1.43 Å (118° apart)", "N": "2 C at 1.30 and 1.37 Å (119° apart)", "F1 and F2": "1 C at 1.38 to 1.39 Å"}, "lowest_mixture_of_other_formulas": [{"formula": "C", "share_of_atoms": 0.475}, {"formula": "CH4", "space_group": "I-43m", "share_of_atoms": 0.25, "formation_energy_eV_per_atom": -0.258, "structure_is_from": "the Materials Project"}, {"formula": "NH4HF2", "space_group": "Pmna", "share_of_atoms": 0.2, "formation_energy_eV_per_atom": -1.183, "structure_is_from": "the Materials Project"}, {"formula": "H2O", "space_group": "R-3", "share_of_atoms": 0.075, "formation_energy_eV_per_atom": -1.067, "structure_is_from": "the Materials Project"}], "energy_above_that_mixture_meV_per_atom": 235}, "measured": ["Measured at an unlisted temperature: a = 5.498 Å, b = 9.083 Å, c = 16.538 Å and β = 92.52° (Wan et al., Chemical communications (Cambridge, England), 2016; COD 7118517). The relaxed volume is 8.0% smaller. In the measured cell, the relaxed fractional coordinates put every atom but H within 0.25 Å of its measured place, and every H within 0.41 Å. A measured place of H is often rough, above all where it was found with X-rays, which hardly see H and put it too near the atom that it is bonded to."], "notes_on_the_results": {"notes": ["DFT reaches this structure both by itself and after a learned potential has taken the relaxation's first steps. No distortion of lower symmetry was looked for, except any that an order of spins or orbitals brings, so the crystal may be unstable against one.", "The crystal's relaxation moved far from the starting structure.", "Its volume ends 8% smaller than in the measured structure from which it began. The calculation leaves out thermal and zero-point expansion.", "The strongest bonds, judged by their lengths, form separate C₂₁H₁₅ONF₂ groups, and the shortest contact between those is H–H at 2.06 Å. Between atoms other than H it is N–F at 2.93 Å.", "No moments survive from a start with parallel spins.", "The band gap is direct, at the zone-boundary point k = (0, 0, 0.5). Here k is in the reciprocal axes of the conventional cell."]}, "run_times": {"relaxation_and_ground_state": ["The learned potential PET-MAD, first guess at the structure, which DFT may not use (80 atoms): 45 s on 4 vCPUs (Intel Xeon).", "r²SCAN+rVV10 single point, 2 runs (80 atoms, 12 k-points, spin-polarised): 15 to 22 s each on 16 vCPUs (AMD EPYC).", "r²SCAN+rVV10 relaxation, 5 runs (80 atoms): from 23 s (16 k-points, 2 steps) to 57 s (12 k-points, 14 steps) on 16 vCPUs, summing to 2.9 min.", "r²SCAN+rVV10 single point with band energies, 2 runs (80 atoms, 16 k-points): 37 s (bands at 37 k-points) and 47 s (bands at 62 k-points) on 16 vCPUs (AMD EPYC).", "Together these used 82 vCPU-minutes."]}}